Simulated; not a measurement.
{"formula": "PtO", "space_group": "P4_2/mmc", "property": "surface energy and work function", "of": {"face": "(1 0 0)", "termination": "half a plane of PtO2, with Pt at 1.56 Å beneath it as cut"}, "method": {"name": "r²SCAN on a slab", "program": "dft", "known_error": "In our r²SCAN tests, work functions were 0.2 eV too low on average and up to 0.7 (37 faces of 16 crystals), and five elements' mean surface energies within 21% of measurement; compounds' are untested."}, "notes": ["The surface stress is rough: in our test on one face of a metal, it went from 0.8 to 1.9 N/m with the mesh and the thickness.", "The cut leaves half of one plane on each side, and a face that ends in a whole plane can have very different values.", "The cut breaks 12.1 Pt–O (2.04 Å) bonds per nm², for the two new faces together.", "The slab is bare and stoichiometric. A learned potential (PET-OMat) chose its cut and starting positions, from which r²SCAN relaxed it. A reconstruction may have been missed, and no other thickness was tried.", "The values leave out spin–orbit coupling."], "caution": "The crystal's structure or ground state is in some doubt; see the notes after the results.", "structure": {"cell": {"a": 3.125, "c": 5.276}, "sites": [["Pt", "2c", 0, 0.5, 0], ["O", "2e", 0, 0, 0.25]], "relaxed_in": "r²SCAN", "starting_structure": "a calculated one from the Materials Project", "slab": {"atoms": 40, "thickness_A": 15.6, "surface_cell": {"a": 3.12, "b": 10.55, "gamma": 90.0}}}, "values": {"surface_energy_J_per_m2": 1.31, "work_function_eV": 5.8, "tensile_surface_stress_averaged_over_directions_N_per_m": 2.2, "outer_atoms_move_out_from_slab_middle_A": {"Pt": -0.16, "O": -0.09}}, "ground_state": {"method": "r²SCAN", "program": "dft", "energy_above_hull_meV_per_atom": 106, "magnetic_order": "none"}, "notes_on_the_results": {"notes": ["The remaining notes are on the crystal's structure and ground state.", "The ground state's bands, in r²SCAN, touch or overlap only slightly, and that functional can close a real gap.", "Spin–orbit coupling takes the ground state's density of states at the Fermi level from 0.12 to 0.10 per eV per atom."]}, "run_times": {"this_property": ["The learned potential PET-OMat, first guess at the structure, which DFT may not use (4 atoms): 7 s on 4 vCPUs (AMD EPYC).", "The learned potential PET-OMat, screening and relaxations of candidate slabs, 4 runs (at most 112 atoms): from 41 s (1 face) to 5.0 min (12 faces) on 16 vCPUs (AMD EPYC), summing to 7.8 min.", "r²SCAN relaxation in a fixed cell, 3 runs (cell with vacuum): from 29 s (24 atoms, 72 k-points, 6 steps) to 65 s (56 atoms, 35 k-points, 6 steps) on 16 vCPUs (AMD EPYC), summing to 2.4 min.", "r²SCAN single point, 4 runs: from 15 s (8 atoms, 2,310 k-points) to 75 s (56 atoms, 77 k-points, cell with vacuum) on 16 vCPUs (AMD EPYC), summing to 2.8 min.", "r²SCAN single point, 2 runs: 31 s (8 atoms, 2,268 k-points) and 34 s (4 atoms, 4,050 k-points) on 4 vCPUs (AMD EPYC).", "Together these used 3.5 vCPU-hours.", "These runs were for 3 cuts of its faces together."]}}